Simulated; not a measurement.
{"formula": "Ti45Se16", "space_group": "C2/m", "property": "magnetic ground state among collinear orders", "method": {"name": "r²SCAN", "program": "dft", "known_error": "On metals with no moment on V to Ni or in an f shell in our tests, it told rightly whether a magnet has a net moment or is an antiferromagnet in 4 of 7, gave moments to 7 of 18 that have no magnetic order, and made weak magnets' moments several times too large. Its competing phases and elements may have used one too. Put on one zero, their energies agreed within 0.13 meV per atom in nine of ten, but about one magnetic run in fifty ended in another state."}, "notes": ["The moments are spins alone, and a site's is that within a sphere whose radius is about 0.4 of its atom's shortest bond.", "A label such as Ti2 counts that element's sites, in the structure's order.", "r²SCAN can give a metal moments that are too large, or that the real one lacks, and can choose the wrong order."], "caution": "Some of these results are doubtful; see the notes after them.", "values": {"magnetic_order": "antiferromagnetic", "kind_of_order_is_decided_in_this_method": true, "net_moment_μB_per_formula_unit": 0.0, "site_moments_μB": {"Ti2": [0.18, -0.18], "Ti3": [0.31, -0.31], "Ti4": [0.04, -0.04], "Ti5": [0.07, -0.07], "Ti6": [0.13, -0.13], "Ti7": [0.2, -0.2], "Ti8": [0.19, -0.19], "Ti9": [0.18, -0.18], "Ti10": [0.76, -0.76], "Ti11": [0.16, -0.16], "Ti12": [0.25, -0.25], "Ti13": [0.23, -0.23], "Ti15": [0.46, -0.46], "Ti16": [0.22, -0.22], "Ti17": [0.13, -0.13], "Ti18": [0.08, -0.08], "Ti19": [0.13, -0.13], "Ti20": [0.16, -0.16], "Ti21": [0.11, -0.11], "Ti22": [0.04, -0.04], "Ti23": [0.43, -0.43]}, "list_of_orders": [{"order": "spins opposed in all of the Ti11–Ti11 pairs at 2.77 Å, all of the Ti23–Ti3 pairs at 2.78 Å, all of the Ti11–Ti8 pairs at 4.86 Å, all of the Ti3–Ti7 pairs at 4.88 Å and all of the Ti16–Ti3 pairs at 4.99 Å (0.2 to 0.8 μB on only 4/5 of the Ti)", "energy_meV_per_magnetic_atom": -6.9}, {"order": "spins opposed in none of the Ti11–Ti11 pairs at 2.77 Å, all of the Ti23–Ti3 pairs at 2.78 Å, none of the Ti20–Ti20 pairs at 4.59 Å, all of the Ti11–Ti8 pairs at 4.86 Å, all of the Ti3–Ti7 pairs at 4.88 Å and all of the Ti16–Ti3 pairs at 4.99 Å", "energy_meV_per_magnetic_atom": -6.3}, {"order": "spins opposed in none of the Ti11–Ti11 pairs at 2.77 Å, all of the Ti23–Ti3 pairs at 2.78 Å, all of the Ti3–Ti7 pairs at 4.88 Å and all of the Ti16–Ti3 pairs at 4.99 Å (0.2 to 0.8 μB on only 72% of the Ti)", "energy_meV_per_magnetic_atom": -4.6}, {"order": "parallel spins (0.2 to 0.8 μB on only 32% of the Ti)", "energy_meV_per_magnetic_atom": 0}]}, "structure": {"cell": {"a": 35.448, "b": 3.451, "c": 16.431, "beta": 91.44}, "sites": [["Ti", "2a", 0, 0, 0], ["Ti", "4i", 0.0068, 0, 0.7043], ["Ti", "4i", 0.0375, 0, 0.5444], ["Ti", "4i", 0.0869, 0, 0.9487], ["Ti", "4i", 0.088, 0, 0.3728], ["Ti", "4i", 0.1031, 0, 0.1628], ["Ti", "4i", 0.1339, 0, 0.5646], ["Ti", "4i", 0.1796, 0, 0.2942], ["Ti", "4i", 0.1865, 0, 0.7507], ["Ti", "4i", 0.2166, 0, 0.4805], ["Ti", "4i", 0.2201, 0, 0.0142], ["Ti", "4i", 0.2642, 0, 0.6377], ["Ti", "4i", 0.2722, 0, 0.8434], ["Ti", "4i", 0.2899, 0, 0.1163], ["Ti", "4i", 0.2997, 0, 0.4021], ["Ti", "4i", 0.3432, 0, 0.5695], ["Ti", "4i", 0.3564, 0, 0.9707], ["Ti", "4i", 0.3783, 0, 0.1689], ["Ti", "4i", 0.4325, 0, 0.3341], ["Ti", "4i", 0.4404, 0, 0.9415], ["Ti", "4i", 0.4476, 0, 0.7479], ["Ti", "4i", 0.4713, 0, 0.1311], ["Ti", "4i", 0.4794, 0, 0.5909], ["Se", "4i", 0.027, 0, 0.1497], ["Se", "4i", 0.0702, 0, 0.7891], ["Se", "4i", 0.1594, 0, 0.9141], ["Se", "4i", 0.1736, 0, 0.135], ["Se", "4i", 0.2585, 0, 0.2591], ["Se", "4i", 0.3605, 0, 0.3173], ["Se", "4i", 0.3755, 0, 0.7186], ["Se", "4i", 0.4125, 0, 0.5045]], "relaxed_in": "r²SCAN", "starting_structure": "a calculated one from the Materials Project"}, "ground_state": {"method": "r²SCAN", "program": "dft", "energy_above_hull_meV_per_atom": 0}, "notes_on_the_results": {"notes": ["By their coarse meshes of k-points, the list's energies can be several meV off.", "Spins are parallel out to 2.66 Å, and opposed in all of the Ti10–Ti10 pairs at 2.99 Å and in all of the Ti10–Ti15 pairs at 3.24 Å. That leaves out the Ti atoms with smaller moments. The spins form (100) layers 1.5 to 6.7 Å apart, two up and two down. The pairs that Se bridges at over 140° are Ti–Se–Ti at 4.95 Å (142°), all parallel.", "No state is clearly lower than this one, of those found from 22 collinear starts (one more did not converge). The list's distances and energies, per magnetic atom, are from rougher runs with fewer k-points, on the structure relaxed from parallel spins. The order that ends lowest has all of Ti11–Ti11 at 2.77 Å, all of Ti23–Ti3 at 2.78 Å, all of Ti20–Ti20 at 4.59 Å, all of Ti11–Ti8 at 4.86 Å, all of Ti3–Ti7 at 4.88 Å and all of Ti16–Ti3 at 4.99 Å opposed. With the two compared states relaxed and with the full k-points, this state lies 9.9 meV per magnetic atom below parallel spins. The list leaves out further states, from −4.5 up. The atoms that count as magnetic here are 13% of the Ti."]}}